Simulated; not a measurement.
{"formula": "Mg5TeSe4", "space_group": "P3m1", "property": "second-order optical susceptibility", "method": {"name": "r²SCAN perturbation theory to third order, for the electrons at low frequency with the ions held, on the structure from r²SCAN+rVV10", "program": "The DFT code, with our own scripts for the figures over directions", "known_error": "The error of these figures isn't known, since our tests against measurement counted no such run."}, "notes": ["The response has local fields but no excitons, and keeps r²SCAN's own gap, which is about 2.2 eV on its k-mesh, though a mesh can miss the band edges.", "The values leave out spin–orbit coupling.", "The remaining notes are on the crystal's structure and ground state.", "The gap in r²SCAN+rVV10 is typically 20 to 30% too narrow, by our tests.", "With spin–orbit coupling a gap in r²SCAN+rVV10 is usually too narrow, so it needn't be nearer the real one than the gap without."], "caution": "Some of these results are doubtful; see the notes after them.", "structure": {"cell": {"a": 4.278, "c": 34.588}, "sites": [["Mg", "1a", 0, 0, 0], ["Mg", "1a", 0, 0, 0.1933], ["Mg", "1a", 0, 0, 0.3869], ["Mg", "1a", 0, 0, 0.5804], ["Mg", "1a", 0, 0, 0.7903], ["Mg", "1b", "1/3", "2/3", 0.0966], ["Mg", "1b", "1/3", "2/3", 0.2901], ["Mg", "1b", "1/3", "2/3", 0.4837], ["Mg", "1b", "1/3", "2/3", 0.6772], ["Mg", "1b", "1/3", "2/3", 0.8869], ["Te", "1a", 0, 0, 0.7096], ["Te", "1a", 0, 0, 0.9193], ["Se", "1a", 0, 0, 0.119], ["Se", "1a", 0, 0, 0.3125], ["Se", "1a", 0, 0, 0.5061], ["Se", "1b", "1/3", "2/3", 0.0222], ["Se", "1b", "1/3", "2/3", 0.2158], ["Se", "1b", "1/3", "2/3", 0.4093], ["Se", "1b", "1/3", "2/3", 0.6029], ["Se", "1b", "1/3", "2/3", 0.8126]], "relaxed_in": "r²SCAN+rVV10", "starting_structure": "a calculated one from the Alexandria database"}, "values": {"powder_d_pm_per_V": null, "largest_d_with_pump_and_harmonic_polarised_alike_pm_per_V": null}, "ground_state": {"method": "r²SCAN+rVV10", "program": "dft", "energy_above_hull_meV_per_atom": 31, "magnetic_order": "none"}, "notes_on_the_results": {"notes": ["This run failed a check, so its figures are only in these notes, as calculated, and aren't given as values. The program's own bound on the numerical error of its third-order response, in r²SCAN, stayed over a quarter of the largest entry on the meshes that were tried.", "d = χ⁽²⁾/2 in pm/V, with x along a and z along c: d₃₁ = +2.11, d₃₃ = −1.97, d₂₂ = −0.34, and symmetry gives the rest.", "Kurtz and Perry's root mean square over orientations, as for a powder, is 2.00 pm/V. With the pump and its harmonic polarised alike, d reaches 2.35 pm/V, at θ = 61° from z and φ = 30° from x.", "The electrons' refractive index at low frequency is 2.097 for light polarised across c and 2.118 along it. Miller's ratio, the powder's d over the cube of the mean susceptibility of 3.43, is 0.050 pm/V.", "The k-points, the basis and the real-space grids leave an error of up to about 95% of the largest entry of χ⁽²⁾. That is the program's own bound, whose part from the k-points was 2 to 25 times the true error in our tests."]}, "run_times": {"this_property": ["r²SCAN DFPT Raman tensors and χ⁽²⁾ with their ground state, 2 runs (20 atoms, 196-point k-mesh for the field's response in a reduced basis): 37 min (49 k-points) and 89 min (36 k-points) on 32 vCPUs (AMD EPYC)."]}}